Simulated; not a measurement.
{"material": "amorphous Al₆₁Ti₂₉La₁₀ oxide", "family": "amorphous high-κ oxides", "design": {"base": "Al", "second": "La", "second_percent": 10, "third": "Ti", "third_percent": 29, "fourth": null, "fourth_percent": 0, "nitrogen": 0}, "nominal_atomic_percent": {"Al": 23.06, "La": 3.78, "O": 62.19, "Ti": 10.96}, "method": "One cell of this glass, which learned potentials quenched from the melt and DFT then relaxed. One cell's values scatter about the glass's. Springs kept the hot anions from pairing. So fast a quench leaves more disorder than a real glass has, and the composition may really crystallise or unmix. VASP then calculated the cells in r²SCAN+rVV10 at one k-point, without spin. A cell counts as relaxed if no force is over 0.15 eV/Å. A learned potential proposes how the ions follow a strain or a field, and directions in which it slides are pinned. That can leave one cell's modulus a fifth too high. The moduli are Voigt's averages, an upper bound. Neighbours are counted within 1.32 times the cation's usual distance to its three nearest anions, and their means are over the cations. The mean bond length averages each kind of bond's median. The formation energy is from the elements' crystals and molecules, whose runs had their own cutoff and k-meshes, with no correction. The electrons' responses are plain r²SCAN's. The spectrum is of independent electrons on a finer mesh, with the empty bands raised by HSE06's shift. Tauc's line is fitted where α is 30,000 to 200,000 per cm, and no gap is given where it ends well below the cells' lowest transitions. The index is at 633 nm, from ε∞ in a finite field, with that spectrum's dispersion.", "check_against_measurements": {"summary": "Against measurements on dense films and bulk glasses of oxides and oxynitrides, this method's mean error, and its root-mean-square error in a change, were: density 1% low and 5% (45 cases); Young's modulus 18% low and 21% (29 cases); index 1% high and 3% (34 cases); dielectric constant κ 3% low and 37% (76 cases); Tauc gap 13% low and 23% (31 cases, and 1 with no value). Over amorphous materials of all sorts, they were 1% high and 2% for 50 bond lengths, and 1% high and 13% for 53 coordination numbers. No formation energy or thermal conductivity was compared.", "properties": {"density": {"bar": "met", "least_change_taken_as_resolved": "12%"}, "Young's modulus": {"bar": "missed, with an error in a change of 21% (23% among films), against a bar of 11% and 64% for predicting no change", "least_change_taken_as_resolved": "26%"}, "refractive index": {"bar": "missed, with an error in a change of 4.1% among films, against a bar of 3.5% and 19% for predicting no change", "least_change_taken_as_resolved": "7%"}, "dielectric constant κ": {"bar": "missed, with an error in a change of 37% (45% among films), against a bar of 15% and 90% for predicting no change", "least_change_taken_as_resolved": "57%"}, "Tauc gap": {"bar": "missed, with an error in a change of 23%, against a bar of 9% and 39% for predicting no change", "least_change_taken_as_resolved": "26%"}, "mean bond length": {"bar": "missed, with an error in a change of 2.7% among films, against a bar of 2% and 22% for predicting no change", "least_change_taken_as_resolved": "4%"}, "mean coordination number": {"bar": "missed, with an error in a change of 13% (15% among films), against a bar of 10% and 69% for predicting no change", "least_change_taken_as_resolved": "17%"}}}, "atoms_in_the_cell": {"Al": 24, "La": 4, "O": 64, "Ti": 11}, "density_g_per_cm3": 3.974, "youngs_modulus_gpa": 158.179, "mean_coordination": 5.436, "mean_bond_length_angstrom": 1.972, "formation_energy_ev_per_atom": -3.329, "bulk_modulus_gpa": 118.396, "shear_modulus_gpa": 61.918, "failures": [], "structure_from_the_learned_potential": {"cubic_cell_side_angstrom": 10.512, "positions_angstrom": {"Al": [[9.383, 10.138, 9.723], [8.29, 2.764, 6.203], [10.199, 0.747, 1.559], [4.368, 5.109, 3.475], [0.618, 3.85, 7.756], [9.313, 2.407, 9.251], [3.363, 2.914, 8.055], [9.999, 3.103, 3.792], [8.221, 8.206, 3.824], [7.221, 6.138, 2.669], [7.059, 10.495, 5.473], [9.823, 7.81, 1.287], [7.006, 9.411, 8.091], [7.368, 4.18, 0.438], [4.529, 4.621, 10.024], [5.392, 4.213, 5.893], [9.694, 9.054, 6.556], [10.267, 7.262, 8.668], [2.786, 5.485, 5.795], [10.316, 4.983, 10.176], [2.146, 2.976, 5.441], [1.024, 0.442, 4.718], [2.203, 1.114, 2.305], [0.975, 0.733, 7.59]], "La": [[5.688, 7.6, 5.691], [9.919, 6.013, 5.329], [3.198, 10.117, 10.116], [7.034, 2.413, 3.178]], "O": [[1.504, 7.746, 9.414], [0.166, 4.714, 3.382], [2.744, 1.205, 4.986], [8.81, 4.062, 10.018], [1.198, 4.92, 0.752], [10.217, 0.88, 8.732], [7.933, 9.26, 6.565], [1.843, 2.839, 2.179], [4.436, 5.848, 5.116], [6.312, 5.263, 9.991], [8.696, 6.43, 7.842], [9.955, 9.518, 0.828], [6.888, 9.265, 4.127], [3.801, 0.444, 2.134], [0.493, 3.251, 9.539], [2.791, 4.188, 4.145], [8.262, 7.579, 2.161], [6.521, 2.932, 6.537], [4.137, 1.493, 7.266], [9.639, 8.909, 8.462], [0.83, 0.236, 2.983], [1.233, 4.566, 6.198], [2.823, 4.388, 9.021], [5.532, 3.899, 4.116], [5.45, 0.624, 4.541], [2.648, 8.386, 1.493], [5.03, 3.345, 8.797], [5.472, 6.135, 2.389], [2.919, 1.875, 9.516], [5.169, 8.84, 1.028], [8.989, 1.218, 0.23], [2.974, 6.729, 7.246], [4.325, 8.414, 3.445], [1.68, 2.379, 7.265], [8.148, 1.285, 5.238], [3.714, 3.856, 0.879], [5.386, 0.674, 9.65], [0.428, 7.708, 6.885], [9.395, 2.019, 2.592], [3.004, 6.139, 2.641], [6.21, 5.478, 6.939], [0.124, 0.031, 6.194], [7.612, 9.874, 9.647], [2.131, 9.901, 7.753], [8.724, 3.8, 4.831], [7.558, 6.603, 4.361], [1.931, 6.825, 4.917], [6.619, 2.65, 0.773], [6.244, 7.826, 8.183], [7.775, 4.649, 2.059], [3.908, 6.416, 10.248], [3.663, 3.856, 6.45], [9.744, 6.719, 10.416], [9.471, 3.199, 7.467], [6.69, 0.312, 1.909], [0.54, 5.545, 8.569], [3.984, 9.083, 6.193], [0.627, 2.259, 4.78], [9.577, 8.366, 4.849], [1.376, 1.015, 0.697], [6.087, 0.093, 7.045], [0.457, 7.48, 2.621], [1.827, 9.234, 4.754], [7.579, 1.919, 8.8]], "Ti": [[2.031, 7.896, 3.328], [4.176, 7.373, 1.448], [2.443, 6.334, 8.996], [7.01, 6.163, 8.379], [2.136, 8.439, 6.445], [2.12, 3.023, 0.171], [1.733, 4.677, 2.513], [6.914, 0.898, 0.182], [5.185, 9.854, 2.7], [5.924, 1.876, 8.135], [4.195, 0.372, 5.869]]}}, "structure_relaxed_by_dft": {"cubic_cell_side_angstrom": 10.479, "positions_angstrom": {"Al": [[9.323, 10.128, 9.771], [8.268, 2.695, 6.166], [10.228, 0.785, 1.584], [4.362, 5.164, 3.506], [0.609, 3.836, 7.724], [9.268, 2.399, 9.25], [3.34, 2.8, 7.934], [9.908, 3.173, 3.758], [8.212, 8.274, 3.789], [7.246, 6.169, 2.663], [6.965, 10.419, 5.511], [9.874, 7.794, 1.293], [7.373, 9.191, 8.118], [7.336, 4.159, 0.471], [4.512, 4.506, 9.866], [5.365, 4.125, 5.893], [9.667, 9.059, 6.374], [10.183, 7.258, 8.581], [2.77, 5.507, 5.779], [10.28, 4.987, 10.135], [2.085, 3.049, 5.354], [0.899, 0.519, 4.71], [2.289, 1.238, 2.557], [0.956, 0.76, 7.608]], "La": [[5.75, 7.547, 5.785], [9.855, 6.049, 5.314], [3.156, 10.13, 10.175], [6.976, 2.397, 3.202]], "O": [[1.451, 7.746, 9.29], [0.09, 4.778, 3.354], [2.676, 1.397, 4.582], [8.762, 4.088, 9.978], [1.251, 4.966, 0.685], [10.183, 0.839, 8.759], [7.892, 8.988, 6.352], [1.821, 2.952, 2.23], [4.434, 5.854, 5.152], [6.257, 5.154, 9.943], [8.739, 6.31, 7.728], [10.027, 9.503, 0.822], [6.785, 9.23, 4.071], [3.819, 0.443, 2.169], [0.47, 3.242, 9.508], [2.709, 4.319, 4.141], [8.292, 7.597, 2.141], [6.494, 2.825, 6.489], [4.106, 1.336, 7.05], [9.312, 8.882, 8.398], [0.834, 0.225, 2.995], [1.197, 4.604, 6.172], [2.788, 4.329, 8.899], [5.451, 3.874, 4.102], [5.342, 0.533, 4.66], [2.679, 8.349, 1.414], [4.966, 3.233, 8.651], [5.488, 6.166, 2.427], [2.782, 1.797, 9.359], [5.219, 8.758, 1.094], [8.983, 1.238, 0.273], [2.939, 6.659, 7.267], [4.164, 8.426, 3.49], [1.654, 2.359, 7.149], [8.105, 1.202, 5.21], [3.731, 3.691, 0.746], [5.312, 0.715, 9.692], [0.363, 7.758, 6.856], [9.366, 2.034, 2.594], [3.038, 6.158, 2.623], [6.221, 5.371, 6.924], [0.055, 0.12, 6.209], [7.557, 9.846, 9.752], [2.089, 9.895, 7.736], [8.629, 3.795, 4.823], [7.608, 6.645, 4.352], [1.973, 6.945, 4.939], [6.587, 2.65, 0.843], [6.426, 7.68, 8.233], [7.785, 4.669, 2.066], [3.884, 6.32, 10.194], [3.621, 3.794, 6.371], [9.709, 6.73, 10.357], [9.433, 3.126, 7.446], [6.655, 0.326, 1.958], [0.526, 5.53, 8.535], [4.035, 8.985, 6.34], [0.521, 2.325, 4.789], [9.681, 8.489, 4.649], [1.473, 1.113, 0.825], [6.359, 0.007, 7.238], [0.596, 7.435, 2.567], [2.023, 9.454, 4.926], [7.517, 1.942, 8.862]], "Ti": [[2.126, 7.994, 3.361], [4.161, 7.296, 1.386], [2.378, 6.262, 9.015], [7.079, 5.994, 8.357], [2.212, 8.399, 6.557], [2.108, 2.973, 0.168], [1.667, 4.78, 2.498], [6.853, 0.899, 0.216], [5.193, 9.777, 2.695], [5.927, 1.708, 8.08], [3.86, 0.259, 5.644]]}}, "run_times": ["melt and quench on the learned potential PET-MAD-S 1.6 (with VASP's single points, to correct its pressure), 6 runs (98 to 103 atoms): 4,342 to 10,745 s each on 4 vCPUs (AMD EPYC, Intel Xeon).", "r²SCAN+rVV10 relaxation in VASP, 6 runs (98 to 103 atoms): 413 to 1,506 s each on 16 vCPUs (AMD EPYC, Intel Xeon).", "r²SCAN response to a field in VASP, 4 runs (98 to 103 atoms): 2,186 to 3,036 s each on 16 vCPUs (AMD EPYC).", "r²SCAN+rVV10 force constants in VASP, 4 runs (98 to 103 atoms): 530 to 1,063 s each on 16 vCPUs (AMD EPYC, Intel Xeon).", "r²SCAN+rVV10 elastic constants in VASP, 6 runs (98 to 103 atoms): 768 to 1,356 s each on 16 vCPUs (AMD EPYC, Intel Xeon).", "HSE06 levels in VASP, 4 runs (98 to 103 atoms): 171 to 311 s each on 16 vCPUs (AMD EPYC, Intel Xeon).", "r²SCAN optical spectrum in VASP, 4 runs (98 to 103 atoms): 472 to 875 s each on 16 vCPUs (AMD EPYC)."]}